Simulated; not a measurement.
{"formula": "Ba3Er2P4S16", "space_group": "Pbcn", "property": "the gap in a hybrid made for molecules, with unscreened exchange at long range", "method": {"name": "a long-range corrected hybrid, starting from the crystal as relaxed in r²SCAN", "program": "dft", "settings": {"hybrid": "LC-wPBE"}, "run_in": "LC-ωPBE", "as_run": ["The DFT code calculated the crystal as relaxed in r²SCAN, with no atom moved, in LC-ωPBE, which has no exact exchange at short range and 100% at long range, on PBE."], "in_general": "CAM-B3LYP (Yanai et al., 2004) and LC-ωPBE (Vydrov and Scuseria, 2006) lack a crystal's screening. Spin–orbit coupling and zero-point motion are left out. Allowing for those, in our tests CAM-B3LYP's gaps were 1 to 3 eV too wide in semiconductors and main-group oxides, and LC-ωPBE's 4 to 5, reaching 5 and 7 with partly filled d shells. CAM-B3LYP was within about 1 eV in alkali halides and alkaline-earth fluorides. The DFT code gives the levels and the moments. Our own scripts find the band edges, taking levels between the k-mesh's points from a like hybrid of shorter range.", "caveats": ["The 4f electrons of Er are held in the core, so these bands lack their levels, some of which may really lie inside a gap.", "Our PAW files hold the 4f electrons of Er in the core, as those of a trivalent ion, so its 4f moments and levels are left out unless a method treats that shell by name."]}, "notes": ["The DFT code calculated the crystal as relaxed in r²SCAN, with no atom moved, in LC-ωPBE, which has no exact exchange at short range and 100% at long range, on PBE.", "The 4f electrons of Er are held in the core, so these bands lack their levels, some of which may really lie inside a gap."], "values": {"band_gap_by_LC-ωPBE_in_eV": 8.53}, "structure": {"cell": {"a": 19.251, "b": 10.324, "c": 12.657}, "sites": [["Ba", "4c", 0, 0.117, 0.25], ["Ba", "8d", 0.2269, 0.2103, 0.6086], ["Er", "8d", 0.0731, 0.3721, 0.8874], ["P", "8d", 0.102, 0.495, 0.14], ["P", "8d", 0.131, 0.0643, 0.9514], ["S", "8d", 0.0159, 0.3881, 0.0984], ["S", "8d", 0.0321, 0.1217, 0.9152], ["S", "8d", 0.068, 0.3209, 0.6706], ["S", "8d", 0.1472, 0.0709, 0.1125], ["S", "8d", 0.1499, 0.1138, 0.3938], ["S", "8d", 0.1512, 0.4339, 0.2701], ["S", "8d", 0.1666, 0.4955, 0.5138], ["S", "8d", 0.191, 0.2106, 0.8854]], "relaxed_in": "r²SCAN", "starting_structure": "a measured one from the Crystallography Open Database"}, "notes_on_the_results": {"notes": ["Band gap (LC-ωPBE): 8.53 eV, indirect, from Γ to a point near k = (0.04, 0.21, 0.22). At their nearest, the two edges' k-points lie 0.17 Å⁻¹ apart. The least direct gap is 8.56 eV, at a point near k = (0, 0, 0.17). r²SCAN's own gap is 2.75 eV, and its least direct gap is 2.77 eV. Here k is in the reciprocal axes of the conventional cell."]}, "run_times": {"this_calculation": ["LC-ωPBE single point (100 atoms, 2 k-points): 46 min on 32 vCPUs (Intel Xeon).", "The DFT code, double-range-separated hybrid single point with band energies (100 atoms, 2 k-points, bands at 2 k-points): 68 min on 32 vCPUs (AMD EPYC).", "Together these used 61 vCPU-hours."]}}